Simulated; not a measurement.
{"formula": "Mn3O2F4", "space_group": "P4_2/mnm", "property": "phonon spectrum", "method": {"name": "harmonic phonons by finite displacements in r²SCAN+U", "program": "The DFT code for the forces and phonopy 4.13 for the interpolation, with our own scripts for the force constants and sums", "known_error": "In our tests of r²SCAN on magnetic insulators, mostly with a U, the highest optical frequency at Γ, without any longitudinal shift, was typically 1% from the measured one and at worst 35% (17 crystals), and the entropy, which lacks the spins' part, up to 22% too low (4)."}, "notes": ["The force constants are from frozen waves at 8 distinct wavevectors, on a superlattice that is at least 9 Å across.", "Its magnetic state has less symmetry than its space group, as has any distortion that comes with it, which can split modes, and where it makes two kinds of one named point, the softer is listed.", "The LO–TO splitting is from Born charges and ε∞ found by perturbation theory with PBEsol+U, on the crystal as relaxed in PBEsol+U, with a U of 3.9 eV on Mn, so the longitudinal modes and the highest frequency are less sure than the rest.", "The optical frequencies at Γ are without the shift of the longitudinal modes.", "On a superlattice under 10 Å across the displacements may be off by 5% or more, since it has few of the long waves on which they rest.", "The sums over the modes are given whether or not the crystal survives to each temperature, and leave out anharmonicity, thermal expansion and the spins' part.", "An instability between the calculated wavevectors could be missed, as could a weak one to a uniform strain.", "The Debye temperature is that of a Debye spectrum with the same mean frequency, and can lie far from the usual one, which rests on the sound waves.", "The dispersion's lines are in the reciprocal axes of the conventional cell, and run from Γ up to the wave that doubles the primitive cell. A point with * is interpolated, which is least sure for the lowest branches, and can make a real mode imaginary. At ζ = 0 the longitudinal modes have their shift for that direction. On a superlattice under 10 Å across, a low mode with * can be off by half or more, as one was in our test of HfVGe. The moments make some equivalent directions unlike. Each line is only one of those, and its indices don't say which.", "The remaining notes are on the crystal's structure and ground state.", "In our tests on five chlorides and bromides, the gap in r²SCAN with a U was up to 1.5 eV too narrow. We have tested no fluoride, whose gap may be several eV too narrow.", "r²SCAN+U can choose the wrong magnetic order, or give one to a crystal that really has none."], "caution": "The crystal's structure or ground state is in some doubt; see the notes after the results.", "structure": {"cell": {"a": 4.809, "c": 9.223}, "sites": [["Mn", "2a", 0, 0, 0], ["Mn", "4e", 0, 0, 0.3504], ["O", "4f", 0.3162, 0.3162, 0], ["F", "8j", 0.3139, 0.3139, 0.3127]], "relaxed_in": "r²SCAN+U (U = 1.7 eV on Mn)", "starting_structure": "a calculated one from the Materials Project"}, "values": {"has_imaginary_modes": false, "highest_frequency_cm-1": 691, "optical_frequencies_at_gamma_cm-1": [67, 102, 103, 113, 125, 125, 140, 171, 171, 189, 189, 203, 204, 204, 229, 229, 239, 239, 241, 242, 256, 261, 264, 278, 278, 279, 281, 283, 310, 311, 311, 354, 372, 379, 385, 386, 389, 389, 393, 404, 436, 484, 498, 499, 562, 595, 600, 621, 626, 646, 680], "highest_longitudinal_frequency_at_gamma_cm-1": 689, "frequencies_at_zone_boundary_cm-1": {"Z": [55, 55, 58, 58, 91, 91, 144, 144, 155, 155, 158, 158, 187, 187, 199, 199, 212, 212, 219, 219, 227, 227, 234, 234, 256, 256, 277, 277, 286, 286, 308, 308, 338, 338, 364, 364, 378, 378, 397, 397, 405, 405, 416, 416, 499, 499, 548, 548, 600, 600, 634, 634, 690, 690], "M": [70, 70, 90, 90, 103, 103, 144, 144, 163, 163, 171, 171, 174, 174, 181, 181, 188, 188, 192, 192, 233, 233, 258, 258, 259, 259, 279, 279, 299, 299, 314, 314, 323, 323, 353, 353, 386, 386, 395, 395, 396, 396, 450, 450, 498, 498, 507, 507, 610, 610, 631, 631, 637, 637], "A": [80, 80, 88, 88, 134, 134, 155, 155, 166, 166, 170, 170, 178, 178, 182, 182, 183, 183, 192, 192, 201, 201, 232, 232, 258, 258, 298, 298, 303, 303, 314, 314, 320, 320, 363, 363, 378, 378, 385, 385, 410, 410, 457, 457, 497, 497, 505, 505, 609, 609, 627, 627, 640, 640], "X": [98, 98, 116, 116, 124, 124, 136, 136, 150, 150, 162, 162, 165, 165, 184, 184, 200, 200, 205, 205, 228, 228, 231, 231, 263, 263, 283, 283, 304, 304, 306, 306, 324, 324, 359, 359, 374, 374, 389, 389, 408, 408, 452, 452, 496, 496, 511, 511, 609, 609, 632, 632, 652, 652], "R": [113, 114, 116, 117, 129, 129, 131, 131, 155, 156, 159, 160, 182, 182, 198, 198, 204, 204, 207, 208, 208, 208, 217, 219, 249, 251, 271, 272, 295, 296, 301, 303, 342, 343, 348, 352, 390, 392, 393, 396, 410, 413, 452, 452, 482, 499, 513, 519, 593, 614, 632, 633, 635, 668]}, "dispersion_cm-1": {"(ζ, 0, 0)": {"ζ = 0": [0, 0, 0, 67, 102, 103, 113, 125, 125, 140, 171, 177, 189, 203, 204, 204, 208, 229, 229, 239, 239, 241, 242, 257, 261, 264, 278, 279, 281, 283, 310, 310, 311, 332, 354, 372, 379, 386, 389, 389, 393, 404, 404, 436, 484, 498, 499, 562, 595, 621, 626, 643, 646, 681], "ζ = 1/4*": [53, 74, 84, 98, 111, 112, 120, 130, 132, 137, 163, 166, 186, 197, 202, 203, 203, 213, 214, 215, 225, 238, 240, 240, 263, 269, 280, 288, 291, 296, 296, 317, 317, 327, 356, 365, 374, 382, 388, 389, 399, 407, 423, 461, 475, 499, 501, 548, 599, 621, 626, 641, 642, 668], "ζ = 1/2": [98, 98, 116, 116, 124, 124, 136, 136, 150, 150, 162, 162, 165, 165, 184, 184, 200, 200, 205, 205, 228, 228, 231, 231, 263, 263, 283, 283, 304, 304, 307, 307, 324, 324, 359, 359, 374, 374, 389, 389, 408, 408, 452, 452, 497, 497, 511, 511, 609, 609, 635, 635, 649, 649]}, "(ζ, ζ, 0)": {"ζ = 0": [0, 0, 0, 67, 102, 103, 113, 125, 125, 140, 171, 177, 189, 203, 204, 204, 208, 229, 229, 239, 239, 241, 242, 257, 261, 264, 278, 279, 281, 283, 310, 310, 311, 332, 354, 371, 379, 385, 389, 389, 393, 404, 404, 436, 484, 498, 499, 562, 597, 616, 626, 646, 646, 680], "ζ = 1/4*": [43, 71, 94, 117, 121, 122, 127, 140, 142, 146, 158, 164, 174, 188, 189, 197, 198, 199, 209, 213, 222, 225, 237, 251, 256, 277, 284, 291, 292, 296, 303, 315, 317, 324, 355, 361, 370, 387, 389, 390, 395, 413, 432, 468, 477, 499, 502, 533, 603, 615, 628, 637, 642, 659], "ζ = 1/2": [70, 70, 90, 90, 103, 103, 144, 144, 163, 163, 171, 171, 174, 174, 181, 181, 188, 188, 192, 192, 233, 233, 258, 258, 259, 259, 279, 279, 299, 299, 314, 314, 323, 323, 353, 353, 386, 386, 395, 395, 396, 396, 450, 450, 498, 498, 507, 507, 610, 610, 631, 631, 637, 637]}, "(0, 0, ζ)": {"ζ = 0": [0, 0, 0, 67, 102, 103, 113, 125, 125, 140, 171, 171, 189, 189, 203, 204, 204, 229, 229, 239, 239, 241, 242, 257, 261, 269, 278, 278, 279, 281, 283, 310, 311, 311, 371, 379, 385, 385, 389, 389, 393, 404, 411, 436, 498, 499, 527, 562, 600, 602, 626, 646, 680, 689], "ζ = 1/4*": [28, 28, 74, 74, 84, 84, 106, 140, 140, 158, 167, 167, 188, 188, 207, 208, 209, 210, 228, 228, 231, 237, 237, 243, 250, 260, 277, 277, 284, 284, 309, 309, 316, 326, 366, 374, 381, 381, 394, 394, 398, 406, 409, 430, 499, 499, 534, 558, 600, 601, 628, 641, 684, 690], "ζ = 1/2": [55, 55, 58, 58, 91, 91, 144, 144, 155, 155, 158, 158, 187, 187, 199, 199, 212, 212, 219, 219, 227, 227, 234, 234, 256, 256, 277, 277, 286, 286, 308, 308, 338, 338, 364, 364, 378, 378, 397, 397, 405, 405, 416, 416, 499, 499, 548, 548, 600, 600, 634, 634, 690, 690]}}, "density_of_states": {"bin_width_cm-1": 40, "percent_of_modes": [0, 2, 7, 10, 12, 13, 5, 11, 6, 9, 4, 3, 6, 1, 1, 7, 3, 0]}, "mean_frequency_cm-1": 309, "mean_frequency_by_element_cm-1": {"Mn": 253, "O": 422, "F": 295}, "debye_temperature_of_the_mean_frequency_K": 593, "widest_gap_cm-1": 31, "branch_groups": [{"branches": 48, "range_cm-1": [0, 562], "kinetic_energy_percent": {"F": 50, "Mn": 35, "O": 15}}, {"branches": 6, "range_cm-1": [593, 691], "kinetic_energy_percent": {"O": 77, "Mn": 20}}], "zero_point_energy_meV_per_atom": 57.5, "vibrational_free_energy_meV_per_atom": {"50 K": 57, "100 K": 56, "200 K": 46, "298 K": 28, "600 K": -65, "1000 K": -246}, "vibrational_entropy_J_per_K_mol_atoms": {"50 K": 1.1, "100 K": 5.0, "200 K": 13.9, "298 K": 21.3, "600 K": 36.9, "1000 K": 49.2}, "isochoric_heat_capacity_J_per_K_mol_atoms": {"50 K": 2.8, "100 K": 8.9, "200 K": 16.8, "298 K": 20.3, "600 K": 23.6, "1000 K": 24.4}, "isochoric_specific_heat_at_298_K_J_per_g_K": 0.67, "mean_on_site_force_constant_N_per_m": {"Mn": 278, "O": 204, "F": 113}, "rms_displacement_along_one_axis_at_298_K_Å": {"Mn": 0.079, "O": 0.095, "F": 0.102}, "rms_displacement_along_one_axis_at_0_K_Å": {"Mn": 0.041, "O": 0.059, "F": 0.062}, "rms_displacement_by_axis_at_298_K_Å": {"Mn": {"c": 0.065, "perpendicular to c": 0.084}, "O": {"c": 0.075, "perpendicular to c": 0.103}, "F": {"c": 0.087, "perpendicular to c": 0.109}}}, "ground_state": {"method": "r²SCAN+U", "program": "dft", "energy_above_hull_meV_per_atom": 30, "magnetic_order": "antiferromagnetic"}, "notes_on_the_results": {"notes": ["The zone's boundary is listed only where a wave doubles the cell. The softest mode there has 64% of its kinetic energy on Mn and 28% on F, and moves the atoms mostly perpendicular to c. Mn moves furthest.", "The forces are those of its calculated antiferromagnetic order at 0 K.", "The remaining notes are on the crystal's structure and ground state.", "In its magnetic order, a distortion shifts atoms by up to 0.02 Å, which is averaged out in the structure that is given."]}, "run_times": {"this_property": ["r²SCAN+U single point, 133 runs (spin-polarised): from 25 s (36 atoms, 64 k-points) to 95 s (72 atoms, 32 k-points) on 16 vCPUs (AMD EPYC), summing to 2.4 h.", "PBEsol+U single point, 2 runs (36 atoms, 24 k-points, spin-polarised): 18 to 20 s each on 4 vCPUs (AMD EPYC).", "PBEsol+U single point (36 atoms, 96 k-points, spin-polarised): 20 s on 16 vCPUs (AMD EPYC).", "PBEsol+U search for the lowest filling of the orbitals (36 atoms, 9 k-points, spin-polarised, light settings): 13 s on 4 vCPUs (AMD EPYC).", "PBEsol+U relaxation (36 atoms, 24 k-points, spin-polarised, 6 steps): 16 s on 16 vCPUs (AMD EPYC).", "PBEsol+U single point with band energies, 2 runs (36 atoms, 96 k-points, spin-polarised): 47 s (bands at 71 k-points) and 61 s (bands at 55 k-points) on 16 vCPUs (AMD EPYC).", "PBEsol+U DFPT permittivity and Born charges with their ground state (36 atoms, 48 k-points, further k-points of its own for the field's response, spin-polarised): 2.9 min on 16 vCPUs (AMD EPYC).", "phonopy, phonon spectrum and thermal properties from given force constants (18 atoms): 7 s on 4 vCPUs (AMD EPYC).", "phonopy, phonon density of states from given force constants (18 atoms): 4 s on 4 vCPUs (AMD EPYC).", "phonopy, phonon dispersion from given force constants (18 atoms): 2 s on 4 vCPUs (AMD EPYC).", "Together these used 40 vCPU-hours."]}}